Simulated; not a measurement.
{"formula": "Cd5SeS4", "space_group": "R3m", "property": "point defect", "of": {"defect": "In on Cd's site", "site": ["Cd", "3a", 0, 0, 0]}, "method": {"name": "r²SCAN+rVV10 supercell at one k-point, searched from several starting structures in PBEsol, corrected for its size, and set against HSE06's band edges", "program": "VASP 6.6.1, with our DFT code for the band edges and the permittivity, and pydefect 0.10.1 for the correction", "known_error": "Twenty donors' levels were 0.15 eV from measured ones on average, but the seven deeper than 0.1 eV were 0.4 off and the worst 1.4; formation energies were 0.5 eV off for Schottky and Frenkel pairs, nearly all in halides, and a like calculation of neutral oxygen vacancies was 0.8 eV off."}, "notes": ["A DX centre isn't ruled out, since the search has missed that deep state of charge −1 in other such donors. Only the nearest neighbours are listed, so longer bonds may be left out.", "The remaining notes are on the crystal's structure and ground state.", "The gap in r²SCAN+rVV10 is typically 20 to 30% too narrow, by our tests."], "caution": "Some of these results are doubtful; see the notes after them.", "values": {"host_band_gap_eV": 1.71, "stable_charges": [1, 0], "transition_levels": [{"charges": "+1/0", "above_valence_band_eV": 1.69, "below_conduction_band_eV": 0.02, "kind": "shallow donor"}], "formation_energy_with_fermi_level_at_valence_band_top_eV": {"+1": -1.37, "0": 0.32}, "formation_energy_with_fermi_level_in_mid_gap_eV": -0.52, "growth_for_these_energies": {"favours_the_defect": "most", "chemical_potentials_from_elements_at_0_K_eV": {"In": 0.0, "Cd": -0.14}, "in_equilibrium_with": ["the phases into which the crystal would decompose, in its place", "solid CdS from the Materials Project", "solid InSe from the Materials Project"]}}, "structure": {"cell": {"a": 4.171, "c": 51.133}, "sites": [["Cd", "3a", 0, 0, 0], ["Cd", "3a", 0, 0, 0.1965], ["Cd", "3a", 0, 0, 0.3987], ["Cd", "3a", 0, 0, 0.5955], ["Cd", "3a", 0, 0, 0.7976], ["Se", "3a", 0, 0, 0.6471], ["S", "3a", 0, 0, 0.0494], ["S", "3a", 0, 0, 0.2461], ["S", "3a", 0, 0, 0.4483], ["S", "3a", 0, 0, 0.8472]], "relaxed_in": "r²SCAN+rVV10", "starting_structure": "a calculated one from the Alexandria database"}, "ground_state": {"method": "r²SCAN+rVV10", "program": "our DFT code", "energy_above_hull_meV_per_atom": 7, "magnetic_order": "none"}, "notes_on_the_results": {"notes": ["Charges from +1 to −1 were calculated, in a supercell of 70 atoms whose images lie 11.0 Å apart. There, at one k-point, VASP relaxed ten defect structures with PBEsol, and then, with r²SCAN+rVV10, the best at each charge that the defect held. A relaxation stops, often at its first step in the second functional, once it is predicted to gain under 4 meV more in the first or 8 meV in the second, and that gain is counted. One that runs out of steps may have up to 50 meV left. The size correction (after Kumagai and Oba) uses a static permittivity of 9.1 to 9.2 by axis. Of three sites it is on the one that is lowest at a charge of +1, by 0.17 and 0.18 eV in PBEsol. Its other charges were started only there, and on another site its levels may differ. Of the five sites that Cd has, only three were calculated.", "Aligned by the mean electrostatic potential, HSE06's valence-band top lies 0.30 eV below r²SCAN+rVV10's, and its conduction-band bottom 0.26 eV above r²SCAN+rVV10's, whose gap is 1.15 eV with the supercell's settings. Unless it is said below, a deep level stays put while those edges move, so its depth changes by that edge's shift.", "The level (+1/0) is shallow: no deeper state of its electron was found by a search that began in PBEsol, and a hydrogen-like model with a calculated band mass of 0.15 free-electron masses binds it by roughly 0.024 eV.", "At a charge of +1, it has 1 S at 2.48 Å and 3 Se at 2.55 Å, where Cd had 1 S at 2.53 Å and 3 Se at 2.61 Å.", "These energies put the crystal 7 meV per atom above its competing phases, which is within the functional's error, so the chemical potentials are those at which those phases coexist.", "With the Fermi level at the valence-band top, the formation energy is 3.81 eV at a charge of −1. By these runs that charge is never stable, and in a larger cell the defect may not keep it.", "With the Fermi level less than 1.37 eV above the valence-band top its energy is below zero, so it would form until it had pushed the Fermi level back."]}, "run_times": {"this_property": ["Our DFT code, r²SCAN single point, 2 runs (10 atoms): 5 s (49 k-points) and 12 s (196 k-points) on 4 vCPUs (Intel Xeon).", "Our DFT code, r²SCAN single point with band energies, 3 runs (10 atoms): from 11 s (100 k-points, bands at 4 k-points) to 26 s (49 k-points, bands at 3 k-points) on 4 vCPUs (Intel Xeon), summing to 53 s.", "Our DFT code, HSE06 single point (10 atoms, 100 k-points): 60 s on 16 vCPUs (Intel Xeon).", "Our DFT code, r²SCAN DFPT Γ-point phonons, permittivity and Born charges with their ground state (10 atoms, 121 k-points, 864-point k-mesh for the field's response in a reduced basis): 24 min on 16 vCPUs (Intel Xeon).", "pydefect, finite-size charge corrections, 13 runs: 2 to 3 s each on 4 vCPUs (Intel Xeon), summing to 29 s.", "Its runs, timed or not, include those on the perfect crystal, and any on an element, but not those behind its hull of competing phases."]}}